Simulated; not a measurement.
{"title": "A matched pair for the selective deposition of B-doped Si or SiGe: BCl₃, with no inhibitor, on bare Ge and on SiO₂", "precursor": "BCl₃ [boron trichloride]", "series": ["Selective deposition: BCl₃ [boron trichloride], with no inhibitor, on two surfaces. The first is each member in turn, and the second is amorphous SiO₂ with 4.1 OH per nm²", "Selective deposition: each precursor, with no inhibitor, on two surfaces. The first is bare Ge(100), with buckled dimers (p(2×2)), and the second is amorphous SiO₂ with 4.1 OH per nm²"], "method": "Plane-wave PAW DFT, on periodic slabs. Learned potentials quenched any glass and proposed the poses and paths, and r²SCAN+rVV10 refined the lowest, so it gives the structures, bond lengths and charges. The other functionals' energies are single points on those structures, with hybrids only where the slab has a gap. A lower pose or path may exist, and only a few sorts of first reaction were searched.", "known_errors": "Such calculations failed our test of whether they predict a measured selectivity. A kinetic rule, which we fixed beforehand, turned their energies into a call of growth on one surface, on the other, or with no selectivity. It was right for 22 of 50 published cases (44%), where always saying “no selectivity” is right for 25. Of the 25 selective cases it got 6 and had 3 backwards, and it called 9 of the other 25 selective. Where all the functionals agreed it was right for 19 of 38. On 24 further cases it got 11, as does that same guess. This tests the slabs, the energies and that rule together, and says nothing of any one energy's accuracy. The simpler comparisons of rates that are given here weren't tested themselves, and neither they nor the methods' agreement should be read as a forecast of whether or where a film grows. Each surface is one small, ideal patch, which is taken to stay as it is. A rate is that of the most reactive site that was found, however scarce, so a face with few such sites can seem as reactive as one with many. Steps, grain boundaries, dirt, later reactions, the precursor's decomposition in the gas and the growth of nuclei are left out, so a ratio of first steps' rates isn't a film's selectivity. This method's transition states missed our check against measurements: r²SCAN+rVV10 put 18 of 19, mostly of small molecules on silicon and metals, lower against the gas than experiments do, and was off by 0.38 eV on average (76% of their mean size, or 3.7 decades in a rate at 250 °C), and rev-vdW-DF2 by 0.30 eV (59%). A second check judged r²SCAN+rVV10's mean errors by pass marks that we fixed beforehand. Its measurements are mostly of small molecules, and its desorptions mostly of weakly bound ones, near 200 K. The 55 free-energy barriers to desorption from metals were 22% off, mostly too high, which passes, but is no better than guessing one value for all (rev-vdW-DF2 was 30% off, mostly too low, and misses). Without Au and Ag r²SCAN+rVV10's error is 32%, which would miss. The 31 on bare oxides and graphite were 18% off, which passes (rev-vdW-DF2 was 29% off, and misses). The 20 prefactors of desorption were 1.5 decades off, mostly too high, which only just passes, but is no better than guessing one value for all. The 16 free-energy barriers to a first reaction on metals were 26% off, mostly too low, which misses (rev-vdW-DF2 was 26% off, mostly too low, and misses). The 14 free-energy barriers to a layer's decomposition on metals were 51% off, mostly too high, which misses, and is no better than guessing one value for all (rev-vdW-DF2 was 50% off, and misses). The worst was four times too high, in a perfect layer that left its fragments no free site, and 3 more layers gave no value. The 10 chances that a precursor reacts at a collision were 4.2 decades off, too high in 8, which misses, and is no better than guessing one value for all (rev-vdW-DF2 was 4.0 decades off, too high in 8, and misses). About half of those references are our estimates from the dose that saturates a face, whereas the calculation is for its best site. The 12 chances that H₂ or CH₄ reacts at a collision with a metal were 1.6 decades off, too high in 12, which passes (rev-vdW-DF2 was 1.0 decades off, too high in 10, and passes). The 43 full layers' densities were 27% off, which misses. On metals the outcome was right for 42 of 43 molecules that react on heating, and 18 of 27 that leave whole, which misses. Another 5 of its slowest cases hadn't ended. No rate was checked for a precursor of Mo, Ru or Hf, on a native oxide, or for any precursor on a layer. The SiO₂ slab isn't in its lowest form. The values here count from the slab as it was prepared, unless they say otherwise.", "definitions": "Energies are electronic ones, in eV, with no zero-point term. A binding energy, a top and a reaction energy count from the surface and the molecule apart, and are negative where they lie lower. A reaction's top is its highest saddle, or what stands in for one, and its products may lie higher still. Its barrier is that top above the whole molecule's bound state, as it's given. No barrier was searched between that state and the gas or a path's start, so the desorption barrier is taken as the binding's size. A reaction's values are those of the site where its path was followed, and its product may lie lower at another. A table of the fastest reaction's rates takes each method's own fastest at each temperature. A star marks what is bound to the surface, and ·H a molecule or ligand that has taken up a hydrogen.", "rates": {"about": "Rates are by transition-state theory, from each named method's energies on r²SCAN+rVV10's structures, with a value for each temperature. The spread is the range of the methods' logarithms. rev-vdW-DF2 and optB88-vdW are close kin, so their agreement shows little. Gases are ideal, with their translation, rigid rotation, symmetry number and spin. Calculated vibrations are r²SCAN+rVV10's harmonic ones, of the whole molecule and of the surface's light atoms that it engages. A small imaginary one counts as real, and any under 50 cm⁻¹ is raised to that. Every site is taken to cover 0.2 nm², to match the calculated one, to ignore its neighbours and to trap each molecule that strikes it while it's empty. Desorption follows from that by detailed balance. “At once” marks a constant over kT/h, about 10¹³ s⁻¹, where this theory fails and no spread is given. A reaction's rate is how fast an unreacted site is converted for good, if that were its only reaction. A product can fall back until its by-product leaves, or until a further step uses it up, which is assumed to take a second. Only the time that a site spends unreacted is counted, so a rate can exceed that step's. A reaction with no barrier, whose product lies below the bound molecule, is taken straight from the gas, with no wait as that molecule, so its rate is an upper limit. The rate includes the wait for a molecule, so it can't exceed the collisions, and methods that all reach that limit may still differ on the barrier. Tunnelling, other conformers and a weakly bound molecule's free gliding are left out, so the spread isn't the whole error. These are single steps on an ideal face, and not rates of growth.", "celsius": [400, 500, 600], "pressures_Pa": {"precursor": 10}}, "surfaces": {"bare Ge": {"is": "bare Ge(100), with buckled dimers (p(2×2))", "note": "The p(2×2) buckling stands in for the real face's closely related c(4×2).", "slab's_band_edges_from_the_vacuum_eV": {"r²SCAN+rVV10": {"highest_filled": -5.0, "lowest_empty": -4.58}, "HSE06-D3(BJ)": {"highest_filled": -5.1, "lowest_empty": -4.34}}}, "SiO₂": {"is": "amorphous SiO₂ with 4.1 OH per nm²", "note": "This is one patch of 1.5 nm² of one glass, whose sites differ from each other and from other patches'. It has strained small rings, and hollows about 5 Å deep.", "slab's_band_edges_from_the_vacuum_eV": {"r²SCAN+rVV10": {"highest_filled": -8.15, "lowest_empty": -1.93}, "HSE06-D3(BJ)": {"highest_filled": -9.09, "lowest_empty": -1.75}}}}, "precursor_on_the_clean_surfaces": {"bare Ge": {"cell": "1.28 nm², 72 atoms before the gas, 2×2 k-points and 510 eV", "doubts": ["Scissions were searched for within a row of dimers. One across the trough between two rows is given only if a pose fell that way, and its top might be lower, as one molecule's was by 0.25 eV.", "Some of these results are doubtful; see the notes after them."], "whole_molecule": {"held_by": "1 bond between its B and the face's Ge and 1 bond between its Cl and the face's Ge", "shortest_distances_Å": {"its B to the face's Ge": 2.1, "its Cl to the face's Ge": 2.41}, "its_most_stretched_bond": "B–Cl, by 25%", "binding_energy_eV": {"r²SCAN+rVV10": -0.99, "rev-vdW-DF2": -0.79, "optB88-vdW": -0.88, "HSE06-D3(BJ)": -1.07, "spread": "0.28 eV (28%)"}, "vibrations": "calculated", "desorption": {"log10_prefactor_per_second_at_500_C": 15.4, "log10_rate_constant_per_second": {"r²SCAN+rVV10": [9.1, 9.9, 10.5], "rev-vdW-DF2": [10.6, 11.2, 11.7], "optB88-vdW": [9.9, 10.6, 11.1], "HSE06-D3(BJ)": [8.5, 9.4, 10.1], "spread": [2.1, 1.8, 1.6]}}}, "fastest_reaction_by_r²SCAN+rVV10_at_500_C": {"equation": "BCl₃ → BCl₂* + Cl* (one of its paths)", "doubts": ["Some of these results are doubtful; see the notes after them."], "sort": "scission of its B–Cl bond", "lengths_at_its_top_Å": {"B–Cl, parting": 1.86, "B–Ge, forming": 2.1, "Cl–Ge, forming": 3.59}, "barrier_eV": {"r²SCAN+rVV10": 0.17, "rev-vdW-DF2": 0.08, "optB88-vdW": 0.09, "HSE06-D3(BJ)": 0.1, "spread": "0.09 eV (53%)"}, "top_eV": {"r²SCAN+rVV10": -0.82, "rev-vdW-DF2": -0.71, "optB88-vdW": -0.8, "HSE06-D3(BJ)": -0.97, "spread": "0.26 eV (32%)"}, "reaction_energy_eV": {"r²SCAN+rVV10": -1.49, "rev-vdW-DF2": -1.16, "optB88-vdW": -1.27, "HSE06-D3(BJ)": -1.57, "spread": "0.41 eV (28%)"}, "vibrations": "calculated", "log10_prefactor_per_second_at_500_C": 11.7, "notes_on_the_results": {"doubts": ["By r²SCAN+rVV10 at 500 °C its product mostly falls back, so its rate rests on the assumed further step, and would be higher if that is quicker.", "Another proposed path, which might be lower, came to nothing in DFT.", "Its saddle is very loose, or another motion's."]}}, "other_reactions": [{"equation": "BCl₃ → BCl₂* + Cl* (one of its paths)", "notes_on_the_results": {"doubts": ["No barrier was found.", "At 500 °C its product mostly falls back."]}}], "notes_on_the_results": {"doubts": ["The bound molecule has a bond far longer than in the gas (B–Cl, by 25%), so it's only loosely called whole."]}}, "SiO₂": {"cell": "1.45 nm², 101 atoms before the gas, 1×1 k-points and 540 eV", "whole_molecule": {"held_by": "1 bond between its B and the face's O and 3 hydrogen bonds between its Cl and the face's H", "shortest_distances_Å": {"its B to the face's O": 1.53, "its Cl to the face's H": 2.31}, "its_most_stretched_bond": "B–Cl, by 9%", "bader_charge_of_the_bound_molecule_e": 0.01, "binding_energy_eV": {"r²SCAN+rVV10": -0.84, "rev-vdW-DF2": -0.71, "optB88-vdW": -0.78, "HSE06-D3(BJ)": -0.87, "ωB97M-V": -0.8, "spread": "0.16 eV (19%)"}, "vibrations": "calculated", "desorption": {"log10_prefactor_per_second_at_500_C": 16.9, "log10_rate_constant_per_second": {"r²SCAN+rVV10": [11.4, 12.1, 12.7], "rev-vdW-DF2": [12.3, 12.9, "at once"], "optB88-vdW": [11.9, 12.5, 13.0], "HSE06-D3(BJ)": [11.2, 11.9, 12.5], "ωB97M-V": [11.7, 12.4, 12.9], "spread": [1.1, 1.0, null]}}}, "fastest_reaction_by_r²SCAN+rVV10_at_500_C": {"equation": "O–H* + BCl₃ → O–BCl₂* + HCl", "sort": "exchange of its Cl with the face's O–H", "lengths_at_its_top_Å": {"O–H, parting": 1.05, "H–Cl, forming": 1.82, "B–O, forming": 1.42}, "barrier_eV": {"r²SCAN+rVV10": 0.3, "rev-vdW-DF2": 0.3, "optB88-vdW": 0.29, "HSE06-D3(BJ)": 0.38, "ωB97M-V": 0.37, "spread": "0.09 eV (30%)"}, "top_eV": {"r²SCAN+rVV10": -0.54, "rev-vdW-DF2": -0.41, "optB88-vdW": -0.49, "HSE06-D3(BJ)": -0.49, "ωB97M-V": -0.43, "spread": "0.13 eV (24%)"}, "reaction_energy_with_the_by_product_in_the_gas_eV": {"r²SCAN+rVV10": -0.47, "rev-vdW-DF2": -0.42, "optB88-vdW": -0.5, "HSE06-D3(BJ)": -0.47, "ωB97M-V": -0.54, "spread": "0.12 eV (26%)"}, "the_same_with_the_product_settled_to_a_lower_form_which_the_rates_do_not_use_eV": {"r²SCAN+rVV10": -0.63, "rev-vdW-DF2": -0.52, "optB88-vdW": -0.6, "HSE06-D3(BJ)": -0.65, "ωB97M-V": -0.71, "spread": "0.19 eV (30%)"}, "desorption_barrier_of_the_by_product_eV": {"r²SCAN+rVV10": 0.4, "rev-vdW-DF2": 0.33, "optB88-vdW": 0.38, "HSE06-D3(BJ)": 0.36, "ωB97M-V": 0.32, "spread": "0.08 eV (20%)"}, "vibrations": "calculated", "log10_prefactor_per_second_at_500_C": 13.0}}}, "comparison": {"about": "These are calculated steps on ideal slabs, and no forecast of whether or where a film grows, even where the methods agree. A rule that we built on such steps called 22 of 50 published cases of selective deposition rightly (44%), where always saying “no selectivity” gets 25. What follows comes from the same states as the rates above. The precursor's uptake is how often an empty site gains it for at least a second. Where the bound molecule stays that long, every collision is assumed to count, less any that a calculated saddle before that state turns back. Otherwise it's the collisions times the chance of its likeliest reaction that leaves its central atom there. It has a range where a product can fall back or carry that atom off, or where the whole molecule, if it ignored its neighbours, would fill most sites but leaves within a second, as the further step that uses that state up takes a second or no time. Where r²SCAN+rVV10 has a by-product leave within that second, its calculated exit is the further step, and gives no range.", "log10_of_the_precursor's_uptake_on_bare Ge_over_that_on_SiO₂": {"r²SCAN+rVV10": ["-4.8 to 0.5", "-5.8 to 0.9", "-6.5 to 1.2"], "rev-vdW-DF2": ["-6.4 to 1.3", "-7.1 to 1.7", "-7.6 to 1.9"], "optB88-vdW": ["-6.2 to 0.8", "-6.9 to 1.2", "-7.4 to 1.5"], "HSE06-D3(BJ)": ["-3.9 to 0.8", "-4.9 to 1.1", "-5.7 to 1.4"], "spread": [2.5, 2.2, 1.9]}, "at_500_C": "By r²SCAN+rVV10, on bare Ge the precursor is taken up by reacting (BCl₃ → BCl₂* + Cl* (one of its paths)), at about 10^-2 s⁻¹, or at about 10^4 s⁻¹ if the product of another path (BCl₃ → BCl₂* + Cl* (one of its paths)), which can fall back, is used up at once. On bare Ge that reaction may have an easier way than the one that is given, so the rate may be too low. On SiO₂ the precursor is taken up by reacting (O–H* + BCl₃ → O–BCl₂* + HCl), at about 10^3 s⁻¹. Its calculated uptake is left undecided between the two by all 4 methods."}}